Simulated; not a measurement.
{"formula": "CaPdCu4", "space_group": "P-6m2", "property": "plasma frequency and Fermi velocity", "method": {"name": "r²SCAN", "program": "The DFT code and BoltzTraP2 26.3.1", "known_error": "In our tests on 28 metals, its plasma frequencies missed the measured ones by 13% in the median and were mostly too high, most of all in the magnets Fe and FeSn, at 1.7 and 2.6 times the measured."}, "notes": ["BoltzTraP2 interpolated the bands from 1120 irreducible k-points. The sums over the Fermi surface are at 300 K, without spin–orbit coupling. The plasma frequency is Drude's, unscreened. All electrons are taken to have one mean free path λ, which isn't calculated. Correlations that make electrons heavier are left out."], "structure": {"cell": {"a": 5.067, "c": 4.134}, "sites": [["Ca", "1a", 0, 0, 0], ["Pd", "1c", "1/3", "2/3", 0], ["Cu", "1e", "2/3", "1/3", 0], ["Cu", "3k", 0.5038, 0.4962, 0.5]], "relaxed_in": "r²SCAN", "starting_structure": "a calculated one, made by putting other elements into a structure from the Materials Project or the Crystallography Open Database and relaxing it with the learned potential PET-OMat"}, "values": {"plasma_frequency_eV": 5.49, "rms_fermi_velocity_1e5_m_per_s": 7.69, "resistivity_times_mean_free_path_1e-16_ohm_m2": 13.1, "lowest_plasma_frequency_eV": 5.37, "highest_plasma_frequency_eV": 5.72, "resistivity_times_mean_free_path_along_best_axis_1e-16_ohm_m2": 11.9, "resistivity_times_mean_free_path_along_worst_axis_1e-16_ohm_m2": 13.9}, "ground_state": {"method": "r²SCAN", "program": "dft", "energy_above_hull_meV_per_atom": 0, "magnetic_order": "none"}, "notes_on_the_results": {"notes": ["The plasma frequency is 5.37 eV in the ab plane and 5.72 along c, with a root mean square of 5.49. On their own k-mesh, these sums have 0.30 states per eV and atom at the Fermi level.", "The resistivity times λ is 13.9 × 10⁻¹⁶ Ω m² in the ab plane and 11.9 along c, with a harmonic mean of 13.1."]}, "run_times": {"this_property": ["r²SCAN single point with band energies, 5 runs (6 atoms, 640 k-points): from 19 s (bands at 72 k-points) to 44 s (bands at 320 k-points) on 4 vCPUs (AMD EPYC), summing to 2.6 min.", "r²SCAN single point with band energies, 2 runs (6 atoms, 640 k-points): 15 s (bands at 444 k-points) and 20 s (bands at 1,120 k-points) on 16 vCPUs (AMD EPYC).", "BoltzTraP2, band interpolation and Boltzmann transport, 4 runs (6 atoms, 4 bands): from 9 s (72 irreducible k-points) to 19 s (1,120 irreducible k-points) on 4 vCPUs (AMD EPYC), summing to 51 s.", "Together these used 23 vCPU-minutes."]}}